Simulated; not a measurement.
{"formula": "CdBeSe2", "space_group": "Pmc2_1", "property": "elastic stiffness", "method": {"name": "r²SCAN, from the stresses under strains of about 1% with the atoms relaxed, at 0 K", "program": "dft", "known_error": "In our tests of r²SCAN on semiconductors and insulators without moments, the bulk modulus was typically 6% from the measured one (167 crystals), and the shear modulus 4%, mostly too high (57)."}, "notes": ["The constants are the independent ones, in Voigt's notation, with x along a and y in the plane of a and b.", "The first three moduli are a polycrystal's, as Hill's means of Reuss's and Voigt's bounds, and they give the sound speeds and the Debye temperature. The hydrostatic bulk modulus is a single crystal's, in the limit of zero pressure. The minimum conductivity is Cahill's estimate of what vibrations alone would carry in the same solid fully disordered, at high temperature, and isn't the crystal's.", "An elastically stable crystal can still have unstable vibrations.", "The remaining notes are on the crystal's structure and ground state.", "The gap in r²SCAN is typically 20 to 30% too narrow, by our tests."], "values": {"bulk_modulus_GPa": 62.5, "shear_modulus_GPa": 27.4, "young_modulus_GPa": 71.7, "poisson_ratio": 0.31, "elastically_stable": true, "elastic_constants_GPa": {"C11": 93.5, "C12": 42.8, "C13": 32.4, "C22": 110, "C23": 44.4, "C33": 124, "C44": 25.8, "C55": 22.9, "C66": 22.0}, "density_g_per_cm3": 5.18, "hydrostatic_bulk_modulus_GPa": 61.9, "bulk_modulus_bounds_GPa": [61.9, 63.0], "shear_modulus_bounds_GPa": [26.7, 28.0], "universal_anisotropy_index": 0.26, "bulk_over_shear_modulus": 2.28, "young_moduli_along_x_y_z_GPa": [74.7, 82.8, 103], "linear_compressibilities_along_x_y_z_per_TPa": [7.04, 4.48, 4.61], "longitudinal_sound_speed_km_per_s": 4.37, "transverse_sound_speed_km_per_s": 2.3, "mean_sound_speed_km_per_s": 2.57, "debye_temperature_K": 272, "minimum_lattice_thermal_conductivity_W_per_m_K": 0.63}, "structure": {"cell": {"a": 3.898, "b": 7.02, "c": 6.548}, "sites": [["Cd", "2a", 0, 0.1741, 0], ["Be", "2b", 0.5, 0.3448, 0.4937], ["Se", "2a", 0, 0.1921, 0.4025], ["Se", "2b", 0.5, 0.3738, 0.8363]], "relaxed_in": "r²SCAN", "starting_structure": "a calculated one from the Alexandria database"}, "ground_state": {"method": "r²SCAN", "program": "dft", "energy_above_hull_meV_per_atom": 53, "magnetic_order": "none"}, "run_times": {"this_property": ["r²SCAN relaxation in a fixed cell for the elastic constants, 6 runs (8 atoms, 108 k-points): from 12 s (4 steps) to 17 s (5 steps) on 16 vCPUs (AMD EPYC), summing to 83 s.", "r²SCAN relaxation in a fixed cell for the elastic constants (8 atoms, 108 k-points, 2 steps): 21 s on 4 vCPUs (AMD EPYC).", "Together these used 24 vCPU-minutes."]}}